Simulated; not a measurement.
{"formula": "Cs2ZnOs(CN)6", "space_group": "Fm-3m", "property": "dielectric response", "method": {"name": "r²SCAN perturbation theory, at 0 K", "program": "dft"}, "notes": ["The indices and the reflectance, at normal incidence, hold well below the gap and above the vibrations, and the polarisability is by Clausius and Mossotti's relation.", "Tensors have x along a and y in the plane of a and b, and a Born tensor is that of the atom at its site's listed position, with a row for each direction of the field.", "The listed frequencies are harmonic, at Γ and transverse, with each degenerate set given once, and a negative one is imaginary. Stability away from Γ wasn't calculated.", "The values leave out spin–orbit coupling.", "The remaining notes are on the crystal's structure and ground state.", "The gap in r²SCAN is typically 20 to 30% too narrow, by our tests.", "With spin–orbit coupling a gap in r²SCAN is usually too narrow, so it needn't be nearer the real one than the gap without."], "caution": "Some of these results are doubtful; see the notes after them.", "values": {"static_permittivity": null, "electronic_permittivity": 3.02, "ionic_permittivity": null, "refractive_index": 1.74, "principal_refractive_indices": [1.737, 1.737, 1.737], "birefringence": 0.0, "reflectance_below_the_gap": 0.072, "electronic_polarisability_Å3_per_formula_unit": 28.7, "static_permittivity_tensor": null, "electronic_permittivity_tensor": [[3.02, 0, 0], [0, 3.02, 0], [0, 0, 3.02]], "born_charges_e": [{"site": "Cs", "mean": 1.3}, {"site": "Zn", "mean": 3.18}, {"site": "Os", "mean": -2.84}, {"site": "C", "mean": 0.96, "tensor": [[2.34, 0, 0], [0, 0.27, 0], [0, 0, 0.27]]}, {"site": "N", "mean": -1.45, "tensor": [[-2.69, 0, 0], [0, -0.83, 0], [0, 0, -0.83]]}], "infrared_active_frequencies_cm-1": [29, 145, 203, 448, 566, 2123], "permittivity_that_each_adds": null, "other_optical_frequencies_cm-1": [-38, 31, 150, 227, 351, 491, 495, 519, 561, 2137, 2212], "highest_polar_longitudinal_frequency_cm-1": 2148}, "structure": {"cell": {"a": 10.614}, "sites": [["Cs", "8c", 0.25, 0.25, 0.25], ["Zn", "4a", 0, 0, 0], ["Os", "4b", 0.5, 0.5, 0.5], ["C", "24e", 0.31, 0, 0], ["N", "24e", 0.2, 0, 0]], "relaxed_in": "r²SCAN", "starting_structure": "a calculated one from the Materials Cloud three-dimensional crystals database, as copied in the data set Massive Atomic Diversity"}, "ground_state": {"method": "r²SCAN", "program": "dft", "energy_above_hull_meV_per_atom": 0, "magnetic_order": "none"}, "notes_on_the_results": {"notes": ["The static permittivity is too unsure to count as a result. A vibration at Γ is imaginary, at 38i cm⁻¹, so in r²SCAN the crystal would distort, unless zero-point motion or heat holds it. The ions' response holds only at a minimum. Moving the atoms along the vibration at 38i cm⁻¹ would lower the space group to I4/m, R-3 or C2/m, or further, depending on how its components are combined. As calculated, the static permittivity would be 14.0.", "The lowest optical vibration's kinetic energy is 76% N and 24% C, and the highest one's 57% C and 43% N.", "The structure's symmetry forbids piezoelectricity."], "on_the_method": {"known_error": "In our tests against measurements, in r²SCAN, electronic permittivities under 5, in transition metals' compounds, were typically 10% off (4 crystals)."}}, "run_times": {"this_property": ["r²SCAN DFPT Γ-point phonons, permittivity and Born charges with their ground state (16 atoms, 3×3×3 k-mesh, further k-points of its own for the field's response): 18 s on 16 vCPUs (AMD EPYC)."]}}